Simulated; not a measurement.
{"formula": "ZrNb5C5", "space_group": "C2/m", "property": "orbital make-up of the electronic states", "method": {"name": "r²SCAN, with Löwdin's projections of the states", "program": "our DFT code", "known_error": "In our tests on 61 crystals, our DFT code and VASP agreed within 0.05 eV on a centre and 1 point on a share nine times in ten, but another choice of orbitals often changes a share by 10 to 60% of itself, and typically moves a centre by 0.1 eV, or by 0.3 for an early metal's d and 0.7 for a metal's p."}, "notes": ["Our DFT code projects the states on free atoms' orbitals, made orthogonal by Löwdin's method, and our own script averages over energy, so counts and shares are approximate.", "A shell's centre is the mean energy of the middle 80% of its filled states, over all its element's atoms, and its marks are the means around their 10% and 90% points. Its count includes its share of the bonds, so a formally empty shell has one too.", "Energies are from the Fermi level, and states are counted down to −17 eV. A shell may have gaps between its marks, so its centre is a mean and needn't be a level. Weight in a distant band can pull a mark far out, and the centre too.", "Densities of states are of both spins, and are converged to about 5%, except beside narrow peaks and in dips. Those at the Fermi level are averaged over about 0.1 eV, so beside a steep edge they take in its tail.", "The rest of the states lies in shells that aren't named, such as most elements' outer s, or in no orbital, as between the atoms. Most metals' empty p shells aren't projected on, so their neighbours' counts and shares take in part of that weight."], "structure": {"cell": {"a": 10.04, "b": 4.536, "c": 6.342, "beta": 108.6}, "sites": [["Zr", "2a", 0, 0, 0], ["Nb", "2c", 0, 0, 0.5], ["Nb", "4i", 0.3256, 0, 0.6682], ["Nb", "4i", 0.3288, 0, 0.1599], ["C", "2b", 0, 0.5, 0], ["C", "4i", 0.1682, 0, 0.34], ["C", "4i", 0.1708, 0, 0.8312]], "relaxed_in": "r²SCAN", "starting_structure": "a calculated one from the Alexandria database"}, "values": {"filled_shells": {"Zr 4d": {"electrons_per_atom": 2.9, "centre_eV": null, "lower_mark_eV": null, "upper_mark_eV": -1.7}, "Nb 4d": {"electrons_per_atom": 3.9, "centre_eV": -3.53, "lower_mark_eV": null, "upper_mark_eV": -0.7}, "C 2p": {"electrons_per_atom": 3.2, "centre_eV": -4.14, "lower_mark_eV": -5.8, "upper_mark_eV": -2.1}}, "states_at_the_fermi_level_per_eV_per_atom": 0.33, "mean_states_per_eV_per_atom_in_ranges_from_the_fermi_level": {"−1.5 to 0 eV": 0.33, "−0.3 to 0 eV": 0.34, "0 to 0.3 eV": 0.36, "0 to 1.5 eV": 0.38}, "shares_at_the_fermi_level_percent": {"Nb 4d": 75, "C 2p": 16, "Zr 4d": 5, "the rest": 4}, "states_at_the_fermi_level_per_eV_per_atom_of_its_element": {"Zr 4d": 0.19, "Nb 4d": 0.54, "C 2p": 0.12}}, "ground_state": {"method": "r²SCAN", "program": "our DFT code", "energy_above_hull_meV_per_atom": 48, "magnetic_order": "none"}, "notes_on_the_results": {"notes": ["Part of Zr 4d lies far down, among the s bands, which pull its lower mark down to −10.6 eV, and can pull its centre too, which comes out at −4.47 eV, so neither is given as a value.", "Part of Nb 4d lies far down, among the s bands, which pull its lower mark down to −8.8 eV, so that isn't given as a value.", "Within 1.5 eV of the Fermi level the density of states, per eV and atom and averaged over about 0.1 eV, is highest (0.51) at the upper end of that range. Within 1.5 eV of the Fermi level it is lowest (0.26) at −1.20 eV."]}, "run_times": {"this_property": ["Our DFT code, r²SCAN single point with density of states (11 atoms, 486 k-points, 2,816-point k-mesh for the density of states): 66 s on 16 vCPUs (Intel Xeon)."]}}